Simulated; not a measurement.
{"formula": "Zr3Co2RhGa3", "space_group": "P-62m", "property": "altermagnetism and spin splitting", "method": {"name": "r²SCAN", "program": "dft", "known_error": "Its classing of a given order agreed with a second analysis for all 137 antiferromagnets in our tests, and r²SCAN overstated the largest splitting by 40% in the one metal that we set against photoemission (Yang et al., arXiv:2405.12575)."}, "notes": ["The remaining notes are on the crystal's structure and ground state.", "r²SCAN puts the magnetic metals Cr, Fe and Co too low in energy beside many of their compounds, so one that has been made can seem unstable, most of all where that element is among its competing phases.", "r²SCAN can give a metal moments that are too large, or that the real one lacks, and can choose the wrong order."], "caution": "Some of these results are doubtful; see the notes after them.", "structure": {"cell": {"a": 7.053, "c": 3.344}, "sites": [["Zr", "3f", 0.4022, 0, 0], ["Co", "2d", "1/3", "2/3", 0.5], ["Rh", "1a", 0, 0, 0], ["Ga", "3g", 0.7256, 0, 0.5]], "relaxed_in": "r²SCAN", "starting_structure": "a calculated one from the Open Quantum Materials Database"}, "values": {"is_altermagnet": true, "largest_spin_moment_within_a_sphere_μB": 1.04, "wave_type": "i", "mean_splitting_in_the_top_1_eV_of_filled_states_eV": 0.014, "mean_splitting_in_the_bottom_1_eV_of_empty_states_eV": 0.006, "largest_splitting_in_those_filled_states_eV": 0.091, "largest_spin_polarisation_of_a_current_percent": 0, "is_clearly_below_other_sorts_of_order": null, "best_other_order_less_best_altermagnet_meV_per_magnetic_atom": 13}, "ground_state": {"method": "r²SCAN", "program": "dft", "energy_above_hull_meV_per_atom": 7, "magnetic_order": "antiferromagnetic"}, "notes_on_the_results": {"notes": ["Those differ slightly, which adds to the error of any difference between the runs, and can by itself fail a check.", "In the calculated order, spins are parallel out to 3.34 Å, and opposed in all of the Co–Co pairs at 4.07 Å and in all at 5.27 Å. The real crystal's pattern can be another.", "It is an altermagnet, of i-wave type. No translation or inversion takes one spin's atoms to the other's, but a twofold rotation does. So the two spins' bands are split, with a sign that changes across six surfaces through Γ. Of the orders that were searched, the best that isn't an altermagnet lies 13 meV per Co higher. That compares the best order of each sort on the structure and k-points of the search's rougher runs, and so leaves out what each gains by relaxing. An order that alternates from cell to cell is no altermagnet. For each of the 3 distinct ways to double the cell, the one that is most like this order was also run, with no atom moved from this order's own relaxed structure. The lowest of those, which alternates across the (100) planes, lies 14 meV per Co higher. The energy that is given for the best other order counts the lowest of the doubled cells too.", "The splittings leave out spin–orbit coupling, and are between each band and the same band of the other spin at its k-point. A mean splitting is over a mesh of 1,009 k-points that is skewed to keep off the planes where symmetry allows no splitting. The largest splitting found in the top 1 eV of the filled states is 0.091 eV, between −0.70 and −0.61 eV from the Fermi level, at a point near k = (0.37, 0.13, 0.48). Bands are paired in order of energy, which understates a splitting where they cross. By its symmetry, a current is unpolarised in every direction. Here k is in the reciprocal axes of the conventional cell."]}, "run_times": {"this_property": ["r²SCAN single point with band energies (9 atoms, 735 k-points, bands at 504 k-points, spin-polarised): 43 s on 16 vCPUs (AMD EPYC).", "r²SCAN single point (9 atoms, 432 k-points, spin-polarised): 40 s on 4 vCPUs (AMD EPYC).", "r²SCAN single point, 3 runs (18 atoms, spin-polarised): from 24 s (6×6×6 k-mesh) to 47 s (216 k-points) on 16 vCPUs (AMD EPYC), summing to 1.8 min.", "r²SCAN single point, 2 runs (18 atoms, 216 k-points, spin-polarised): 93 to 97 s each on 16 vCPUs (AMD EPYC).", "Together these used 94 vCPU-minutes."]}}